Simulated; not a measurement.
{"formula": "C13H8Cu2N2O5", "space_group": "C2/c", "property": "spin–orbit splittings at the band edges", "method": {"name": "r²SCAN with spin–orbit coupling", "program": "dft", "known_error": "In our tests on 11 semiconductors with no atom heavier than tellurium, r²SCAN's split-off energies were typically 5% under the measured ones (in Carrier and Wei, arXiv:cond-mat/0403409), while its gaps are usually too narrow, and its spin splittings have had only one test against measurement (Sakano et al., arXiv:1205.3005)."}, "notes": ["The bands, and so the gap, were made self-consistent with spin–orbit coupling, with no atom moved.", "The crystal has an inversion, which with time reversal keeps every level twofold, so no band's spins are split.", "Coordinates of k are in the reciprocal axes of the conventional cell.", "The remaining notes are on the crystal's structure and ground state.", "r²SCAN binds monovalent Cu in oxides too weakly against divalent Cu and the metal, by about 0.1 eV for each Cu atom in our test against measurement. So it makes Cu₂O unstable against CuO and Cu, though the real one is stable.", "r²SCAN+rVV10 puts Cu's and Ag's filled d levels too high, so such a compound's gap is typically 0.6 to 1.1 eV too narrow, and can close."], "structure": {"cell": {"a": 13.565, "b": 8.255, "c": 11.978, "beta": 95.89}, "sites": [["N", "8f", 0.1787, 0.0182, 0.4238], ["H", "8f", 0.0548, 0.4194, 0.435], ["H", "8f", 0.1543, 0.1317, 0.0558], ["H", "8f", 0.1744, 0.399, 0.848], ["H", "8f", 0.2166, 0.1735, 0.2997], ["Cu", "8f", 0.0603, 0.0459, 0.8262], ["C", "4e", 0, 0.1313, 0.25], ["C", "8f", 0.0962, 0.2493, 0.634], ["C", "8f", 0.1295, 0.4378, 0.4742], ["C", "8f", 0.1606, 0.3606, 0.575], ["C", "8f", 0.1961, 0.4636, 0.9254], ["C", "8f", 0.2089, 0.0553, 0.0215], ["C", "8f", 0.2429, 0.1137, 0.3775], ["O", "4e", 0, 0.2726, 0.25], ["O", "8f", 0.0135, 0.2077, 0.5846], ["O", "8f", 0.1318, 0.2034, 0.7304]], "relaxed_in": "r²SCAN+rVV10", "starting_structure": "a measured one from the Crystallography Open Database"}, "values": {"r²SCAN_gap_without_the_coupling_eV": 2.35, "r²SCAN_gap_with_the_coupling_eV": 2.34, "valence_top_at": "Γ", "conduction_bottom_at": "near k = (0.25, 0, 0.42)", "valence_spin_splitting_meV": 0, "valence_spin_splitting_coefficient_α_eV_Å": 0, "conduction_spin_splitting_meV": 0, "conduction_spin_splitting_coefficient_α_eV_Å": 0}, "ground_state": {"method": "r²SCAN+rVV10", "program": "dft", "energy_above_hull_meV_per_atom": 236, "magnetic_order": "none"}, "notes_on_the_results": {"notes": ["Without the coupling, neither edge is a threefold level that lies clear of the other bands, so no split-off energy is given.", "The remaining notes are on the crystal's structure and ground state.", "Its volume ends 6% smaller than in the measured structure from which it began. The calculation leaves out thermal and zero-point expansion."]}, "run_times": {"this_property": ["r²SCAN single point, 2 runs (60 atoms): 12 s (18 k-points) and 16 s (64 k-points) on 16 vCPUs (AMD EPYC).", "r²SCAN single point with band energies, 3 runs (60 atoms, 18 k-points): from 9 s (bands at 11 k-points) to 17 s (bands at 50 k-points) on 16 vCPUs (AMD EPYC), summing to 36 s.", "r²SCAN+SOC single point with band energies (60 atoms, 18 k-points, with a search for the band edges over many further k-points): 31 s on 16 vCPUs (AMD EPYC).", "Together these used 25 vCPU-minutes."]}}